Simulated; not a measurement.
{"formula": "C8H4Br6", "space_group": "C2/c", "property": "effective masses", "method": {"name": "r²SCAN+rVV10 without spin–orbit coupling or phonons, as the bare bands' conductivity masses, averaged over each edge's carriers at 300 K", "program": "The DFT code and BoltzTraP2 26.3.1"}, "notes": ["A carrier's mass is the harmonic mean over directions.", "The distance to the next band is the least at one k-point, among the states within 0.1 eV of the edge.", "Coordinates of k are in the reciprocal axes of the conventional cell.", "The remaining notes are on the crystal's structure and ground state.", "In a crystal of molecules, the gap in r²SCAN+rVV10 was typically 35 to 45% narrower than by G₀W₀ in our tests."], "values": {"electron_mass_mₑ": 3.0, "electron_masses_by_direction_mₑ": {"at 5° from a": 1.5, "along b": 3.4, "at 5° from the normal to the ab plane": 20}, "electron_density_of_states_mass_mₑ": 5.8, "effective_density_of_conduction_states_at_300_K_per_cm3": 3.5e+20, "conduction_bottom_at": "near k = (1, 0.25, 0)", "distance_to_the_next_conduction_band_eV": 0.0, "hole_mass_mₑ": 3.9, "hole_masses_by_direction_mₑ": {"at 11° from the normal to the bc plane": 2.5, "at 11° from c": 4.6, "along b": 6.8}, "hole_density_of_states_mass_mₑ": 4.0, "effective_density_of_valence_states_at_300_K_per_cm3": 2e+20, "valence_top_at": "Γ", "distance_to_the_next_valence_band_eV": 0.0}, "structure": {"cell": {"a": 10.139, "b": 6.469, "c": 19.124, "beta": 102.54}, "sites": [["C", "8f", 0.0492, 0.1183, 0.0618], ["C", "8f", 0.0506, 0.1966, 0.494], ["C", "8f", 0.0994, 0.0798, 0.5548], ["C", "8f", 0.1081, 0.2482, 0.1262], ["H", "8f", 0.0913, 0.35, 0.4904], ["H", "8f", 0.1769, 0.145, 0.597], ["Br", "8f", 0.0149, 0.4617, 0.3548], ["Br", "8f", 0.1641, 0.0838, 0.213], ["Br", "8f", 0.229, 0.1091, 0.8934]], "relaxed_in": "r²SCAN+rVV10", "starting_structure": "a measured one from the Crystallography Open Database"}, "ground_state": {"method": "r²SCAN+rVV10", "program": "dft", "energy_above_hull_meV_per_atom": 214, "magnetic_order": "none"}, "notes_on_the_results": {"on_the_method": {"known_error": "We have no test on crystals of molecules or on bands as narrow as its electrons' and holes', whose masses depend strongly on the functional, and whose real carriers often hop as small polarons."}}, "run_times": {"this_property": ["r²SCAN+rVV10 single point with band energies, 7 runs (36 atoms, 15 k-points): from 3 s (bands at 1 k-point) to 3.3 min (bands at 320 k-points) on 16 vCPUs, summing to 6.0 min.", "BoltzTraP2, band interpolation and Boltzmann transport (36 atoms, 12 bands, 542 irreducible k-points): 24 s on 4 vCPUs (AMD EPYC).", "Together these used 97 vCPU-minutes."]}}